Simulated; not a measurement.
{"material": "amorphous Hf₆₅Mg₁₈Al₁₇ oxide", "nominal_atomic_percent": {"Al": 6.22, "Hf": 23.77, "Mg": 6.58, "O": 63.44}, "how_its_cells_were_made": "The learned potential PET-MAD-S 1.6 cooled 6 melts of about 98 atoms (starting temperature 4100 to 4500 K) at 90 to 99 K/ps, with its pressure corrected to DFT's, to 45% of their starting temperature, and then to 300 K in a few ps. VASP, in r²SCAN+rVV10 without spin, then relaxed each glass's atoms and volume at 0 K. Springs kept the hot anions from pairing. So fast a quench leaves more disorder than a real glass has, and the composition may really crystallise or unmix.", "cell": "Number 3 of 6. One cell's values scatter about the glass's.", "atoms_in_the_cell": {"Al": 6, "Hf": 23, "Mg": 7, "O": 62}, "structure": {"method": "A learned potential's quench, last relaxed in r²SCAN+rVV10 by our DFT code.", "cubic_cell_side_angstrom": 10.596, "positions_angstrom": {"Al": [[0.83, 3.27, 1.49], [4.39, 5.71, 0.35], [5.33, 2.1, 3.72], [5.96, 1.1, 6.73], [1.41, 4.8, 10.07], [1.99, 9.35, 3.04]], "Hf": [[3.61, 4.77, 5.39], [10.3, 9.03, 0.95], [9.72, 8.65, 5.8], [8.97, 5.51, 5.89], [0.12, 10.5, 8.23], [6.12, 4.95, 3.11], [3.05, 2.25, 9.24], [6.06, 6.95, 5.91], [6.38, 4.15, 8.29], [8.8, 1.79, 6.14], [9.27, 2.34, 10.01], [4.8, 0.14, 1.33], [2.81, 1.14, 5.95], [7.01, 9.89, 4.0], [4.95, 9.79, 8.68], [4.03, 6.67, 8.26], [2.12, 7.62, 5.67], [6.63, 7.96, 0.8], [0.51, 1.31, 3.64], [0.81, 6.41, 3.0], [8.95, 5.47, 0.29], [0.63, 7.44, 8.44], [8.09, 2.32, 2.36]], "Mg": [[4.7, 7.85, 3.21], [7.7, 10.51, 10.02], [8.47, 6.99, 3.27], [3.35, 3.38, 2.18], [2.79, 8.24, 0.38], [0.81, 3.12, 7.05], [7.81, 7.51, 8.2]], "O": [[8.06, 3.97, 9.53], [4.89, 6.12, 4.24], [9.1, 1.65, 4.08], [6.98, 2.62, 6.98], [6.58, 0.92, 2.81], [7.69, 1.64, 0.43], [8.3, 9.18, 0.88], [8.1, 4.29, 1.77], [9.61, 10.52, 6.49], [4.99, 5.15, 6.87], [9.61, 3.71, 6.23], [0.94, 8.88, 9.9], [4.0, 7.37, 6.3], [9.53, 8.61, 8.23], [10.05, 2.12, 1.7], [10.4, 6.77, 6.58], [1.6, 2.8, 3.01], [5.96, 9.63, 10.43], [5.37, 5.61, 9.49], [0.69, 1.71, 5.62], [2.83, 5.92, 10.1], [1.84, 1.05, 7.99], [0.57, 8.19, 4.37], [7.33, 5.75, 4.66], [3.2, 9.74, 1.73], [4.38, 3.7, 3.94], [5.83, 7.92, 7.92], [0.04, 6.04, 9.7], [8.0, 7.75, 6.18], [1.3, 5.03, 1.64], [8.7, 8.9, 3.93], [3.02, 8.26, 3.99], [4.76, 3.02, 8.75], [5.83, 8.58, 4.8], [6.88, 6.66, 2.26], [2.16, 0.17, 4.25], [7.78, 6.86, 10.09], [2.79, 3.13, 6.2], [1.18, 9.02, 6.95], [5.87, 9.21, 2.35], [3.51, 8.4, 9.12], [4.79, 1.37, 5.21], [6.68, 0.2, 8.23], [2.13, 6.41, 7.51], [10.45, 3.85, 0.04], [4.32, 1.75, 2.3], [1.41, 7.97, 1.82], [4.58, 7.33, 1.03], [6.79, 3.17, 3.74], [9.81, 0.24, 10.05], [2.02, 5.77, 4.64], [2.32, 3.01, 0.42], [1.69, 3.75, 8.66], [7.21, 0.5, 5.59], [4.26, 0.43, 7.28], [4.0, 0.59, 10.07], [4.81, 4.58, 1.56], [9.83, 5.82, 4.05], [0.45, 10.24, 2.38], [9.78, 1.87, 8.1], [9.69, 6.96, 1.63], [7.5, 5.64, 7.36]]}}, "density": {"method": "The volume that VASP's r²SCAN+rVV10 gave after the learned potential's quench.", "known_error": "It was 4% from the measured density (root mean square) in 45 oxide glasses and dense films.", "g_per_cm3": 7.58}, "thermal_conductivity": {"method": "Calculated by the harmonic theory of Allen and Feldman, in r²SCAN+rVV10 without spin, by our plane-wave PAW DFT code. That relaxed the cell's atoms again at its volume, to 0.003 eV/Å, and found its force constants by perturbation theory, at 500 eV and Γ. They were interpolated to 4×4×4 wavevectors, with the long-ranged forces of the Born charges. A mode's diffusivity sums its couplings to the others by the heat flux, and we gave that sum's delta function a Gaussian's standard deviation of 1.2 meV, which is four spacings of the lower half of the modes. The modes have Bose–Einstein statistics, and the structure is frozen at every temperature. Anharmonicity, the long free paths of sound waves, any electrons' heat and a film's interfaces are left out.", "known_error": "It usually reads low, and it failed its check on films. For about 55 bulk oxide glasses at room temperature, it gave a median 0.8 of the measured value, and 0.65 to 1.1 for eight in ten. About a quarter of those were measured as diffusivities, which we multiplied by our own heat capacities. For 19 oxide and nitride films the median was 0.8 too, but that range was 0.5 to 1.6, and it predicted the changes between one laboratory's films no better than assuming none. In–Zn and In–Ga–Zn oxides read 0.45 to 0.75, and no oxide of Hf or Zr could be checked. Other temperatures are nearly unchecked, and the cold values can be much lower still, as Si₃N₄'s was at 100 K.", "at_300_k_w_per_m_k": 0.854, "along_x_y_and_z_at_300_k_w_per_m_k": [0.826, 0.878, 0.858], "by_temperature_w_per_m_k": {"100 K": 0.403, "150 K": 0.566, "200 K": 0.692, "250 K": 0.786, "300 K": 0.854, "400 K": 0.94, "500 K": 0.989, "600 K": 1.02}}, "dielectric_response": {"method": "Perturbation theory in r²SCAN+rVV10 by our DFT code, on a shifted 2×2×2 mesh, with the ions' part from the harmonic modes at Γ. One soft mode can dominate that part in a cell.", "known_error": "These weren't themselves checked against measurements. In 356 oxide cells both constants were a median 2% above those of a method in VASP, whose static constant erred by about 25% against measured oxides. That one was 1.6 to 1.8 times too high for five of nine films with much La or Zr, and only 0.4 to 0.6 of the four highest measured constants, those of Nb₂O₅, SrTa₂O₆, LaLuO₃ and a bismuth borate.", "electronic_dielectric_constant": 3.85, "static_dielectric_constant": 16.5, "mean_born_charges_e": {"Al": 2.96, "Hf": 4.8, "Mg": 2.13, "O": -2.31}}, "run_times": ["r²SCAN+rVV10 relaxation, perturbation theory with a field and Allen–Feldman sums in our DFT code (98 atoms): 639 s on 16 vCPUs (AMD EPYC)."]}